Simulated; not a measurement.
{"formula": "Ti3GaC2", "space_group": "P6_3/mmc", "property": "shifts of the vibrations at Γ with pressure", "method": {"name": "harmonic modes at Γ, from force constants by perturbation theory in r²SCAN, in cells with 2% less and more volume, with the shape and atoms relaxed", "program": "The DFT code, with our own scripts for the modes and their slopes", "known_error": "In our only test on a metal, Sb, the slope was nearly twice the measured one, while in 14 insulators without moments, half of 62 measured slopes, all under 10 cm⁻¹ per GPa, were met within 0.4."}, "notes": ["A Grüneisen parameter is −d ln ν/d ln V, and a slope is that times the frequency over the bulk modulus, both at zero pressure and 0 K.", "In our tests, two codes' Grüneisen parameters differed by up to 0.15 for lines above 170 cm⁻¹, and mostly by up to 0.4 for those from 90 to 150, and none under 90 was compared. For a line near 90 cm⁻¹ that pressure softens fast, they were −5.9 and −4.4.", "The k-points can move a metal's low modes far: in our tests a denser mesh raised one by half in one metal, and made a large imaginary one real in another."], "caution": "Some of these results are doubtful; see the notes after them.", "structure": {"cell": {"a": 3.078, "c": 18.247}, "sites": [["Ti", "2a", 0, 0, 0], ["Ti", "4f", "1/3", "2/3", 0.1296], ["Ga", "2b", 0, 0, 0.25], ["C", "4f", "1/3", "2/3", 0.5709]], "relaxed_in": "r²SCAN", "starting_structure": "a calculated one from the Materials Cloud three-dimensional crystals database, as copied in the data set Massive Atomic Diversity"}, "values": {"highest_mode_slope_cm-1_per_GPa": 3.8, "highest_mode_gruneisen_parameter": 0.97, "least_gruneisen_parameter_of_modes_from_50_cm-1": 0.96, "modes": [{"frequency_cm-1": 87, "symmetry": "E2g", "allowed_in": "Raman", "gruneisen_parameter": 2.0, "slope_cm-1_per_GPa": 1.0, "kinetic_energy_and_motion": "Ga 92%"}, {"frequency_cm-1": 181, "symmetry": "E2g", "allowed_in": "Raman", "gruneisen_parameter": 1.6, "slope_cm-1_per_GPa": 1.7, "kinetic_energy_and_motion": "Ti 85%"}, {"frequency_cm-1": 182, "symmetry": "E1g", "allowed_in": "Raman", "gruneisen_parameter": 1.41, "slope_cm-1_per_GPa": 1.5, "kinetic_energy_and_motion": "Ti 92%"}, {"frequency_cm-1": 273, "symmetry": "A1g", "allowed_in": "Raman", "gruneisen_parameter": 1.38, "slope_cm-1_per_GPa": 2.2, "kinetic_energy_and_motion": "Ti 94%"}, {"frequency_cm-1": 549, "symmetry": "A2u", "allowed_in": "infrared", "gruneisen_parameter": 1.03, "slope_cm-1_per_GPa": 3.3, "kinetic_energy_and_motion": "C 82%, Ti 18%; stretches Ti–C"}, {"frequency_cm-1": 623, "symmetry": "E2g", "allowed_in": "Raman", "gruneisen_parameter": 1.02, "slope_cm-1_per_GPa": 3.7, "kinetic_energy_and_motion": "C 92%; stretches Ti–C"}, {"frequency_cm-1": 624, "symmetry": "E1u", "allowed_in": "infrared", "gruneisen_parameter": 1.06, "slope_cm-1_per_GPa": 3.9, "kinetic_energy_and_motion": "C 86%; stretches Ti–C"}, {"frequency_cm-1": 625, "symmetry": "E1g", "allowed_in": "Raman", "gruneisen_parameter": 1.01, "slope_cm-1_per_GPa": 3.7, "kinetic_energy_and_motion": "C 92%; stretches Ti–C"}, {"frequency_cm-1": 667, "symmetry": "B1g", "allowed_in": "neither Raman nor infrared", "gruneisen_parameter": 0.96, "slope_cm-1_per_GPa": 3.7, "kinetic_energy_and_motion": "C 93%; stretches Ti–C"}, {"frequency_cm-1": 671, "symmetry": "A1g", "allowed_in": "Raman", "gruneisen_parameter": 0.97, "slope_cm-1_per_GPa": 3.8, "kinetic_energy_and_motion": "C 94%; stretches Ti–C"}], "other_modes_as_cm-1_and_gruneisen_parameter": [[77, 2.0], [116, 2.5], [119, 2.4], [151, 1.5], [217, 2.32], [277, 1.21], [277, 1.2], [304, 1.69], [399, 1.35], [407, 1.38], [561, 1.08], [624, 1.05]], "bulk_modulus_GPa": 171, "percent_change_of_axes_for_1_percent_of_volume": {"a": 0.3, "c": 0.39}}, "ground_state": {"method": "r²SCAN", "program": "dft", "energy_above_hull_meV_per_atom": 0, "magnetic_order": "none"}, "notes_on_the_results": {"notes": ["If it's really a metal, free electrons largely hide the infrared lines.", "A separate calculation of its harmonic spectrum, by frozen waves, found no imaginary mode at its own wavevectors."]}, "run_times": {"this_property": ["r²SCAN relaxation in a fixed cell, 5 runs (12 atoms, 768 k-points): from 9 s (1 step) to 22 s (4 steps) on 16 vCPUs, summing to 76 s.", "r²SCAN DFPT Γ-point phonons with their ground state, 3 runs (12 atoms, 768 k-points): 4.3 to 6.1 min each on 16 vCPUs (AMD EPYC), summing to 16 min.", "Together these used 4.6 vCPU-hours."]}}